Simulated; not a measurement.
{"fragment": "Mo(N(CH3)2)", "formula": "MoC2H6N", "face": "Mo(111)", "about": "Part of a network of reactions for the thermal atomic layer deposition of Mo on itself. The slab was cut from the crystal at rev-vdW-DF2's lattice (a = 3.149 Å), and is 9.7 Å thick, with its lowest 50% of atoms held. In rev-vdW-DF2 its surface energy is 8% above that of the lowest face that was tried, (110). In rev-vdW-DF2's tests of this slab with Cl, CO and an adatom, a finer k-mesh than the energies' moved an energy of adsorption by up to 0.03 eV (1.5%), a wider cell (where the site was the same) by 0.010 eV (0.6%), and more held layers by 0.06 eV (3.7%), where the percentages are of those energies' mean size.", "method": "Plane-wave PAW DFT. rev-vdW-DF2 made the structures and vibrations, from starts that learned potentials proposed, and r²SCAN+rVV10, optB88-vdW and RPBE are single points on those structures. optB88-vdW is close kin to rev-vdW-DF2, so their agreement shows little, and RPBE has no dispersion, so it binds large fragments too weakly. A star marks what is adsorbed. Each fragment is alone in its cell on a clean face, where a film that grows is crowded and rough. Energies are electronic, with no zero-point energy unless they say so. The slab is Mo84, with its lowest 42 atoms held, in a cell of 1.20 nm² by 27.5 Å, with a dipole correction. Its k-mesh is 2×2 shifted for structures and 3×3 shifted for energies, which are extrapolated from a Gaussian smearing of 0.2 eV. Each energy had a search for lower electronic states. rev-vdW-DF2's also tested for a magnet, and the other methods have spin only where it found one. Free molecules and solids were relaxed in rev-vdW-DF2 too, in cells and meshes of their own, and each method has one cutoff for them and the slab. Atoms count as bonded within 1.22 times the sum of their covalent radii plus 0.1 Å, and hollows of different stacking aren't told apart. Wavenumbers are with the slab held still, so by the reduced mass the stretch of a bond to one of its atoms is too low, by up to about half where that atom is much the lighter.", "search": "The learned potential PET-MAD relaxed 112 starts, which were made by docking it at random sites. It then tried 64 changes to the lowest. Another learned potential relaxed 144 more starts. DFT relaxed 2 of the proposed structures.", "known_errors": ["Against 9 binding energies of H, O and small molecules on Ru, Rh and Ir, derived from measurements, the mean absolute error was 0.33 eV (29% of the mean size) in rev-vdW-DF2, 0.49 (43%) in r²SCAN+rVV10, 0.33 (29%) in optB88-vdW and 0.29 (25%) in RPBE. In rev-vdW-DF2, all of them were too strong. RPBE's error is mostly that of NH₃ and two alkanes, which it binds too weakly or not at all. In rev-vdW-DF2, 7 differences between them of over 0.2 eV (0.61 on average) were 25% off, and 100% had the right sign. So rev-vdW-DF2 missed our pass mark (0.2 eV and 25%, with differences under 50% off and 85% right in sign). Trends between faces are barely tested. No measured case had a halogen, a precursor or a large ligand, or was on Mo or a compound.", "In all 26 whole reactions that were checked against tabulated enthalpies (of metal halides, carbonyls and RuO₄), all four methods put the way from the gaseous precursor to the film too far uphill, by a mean 1.6 to 1.9 eV a molecule (47% to 57% of the mean size). Their spread doesn't show this error, and how it's shared among the steps is unknown.", "A random 75 early fragments were searched again, about three times as hard and from another seed. In rev-vdW-DF2 that found a state over 0.1 eV lower (3% of a mean formation energy) in 6 of them, by at most 0.8 eV. The larger ones among them had had about 50 to 65 starts on PET-MAD, where later ones have 112."], "first_starts_that_became_something_else_on_PET-MAD": {"Mo* + N(CH3)2*": 5}, "formation_energy_eV": {"reaction": "Mo(solid) + 2 CH4(g) + NH3(g) → Mo(N(CH3)2)* + 2.5 H2(g)", "rev-vdW-DF2": 0.51, "r²SCAN+rVV10": 0.61, "optB88-vdW": 0.43, "RPBE": 1.5, "range": "1.07 eV, 140% of their mean size (0.18 eV without RPBE)", "signs": "agree"}, "in_rev-vdW-DF2": {"bonded": "Mo to 7 Mo; N to 1 Mo", "bonds_to_the_slab_Å": {"Mo1–Mo(s)": [2.48, 2.65, 2.65, 2.7, 3.04, 3.04, 3.08], "N6–Mo(s)": [2.19]}, "own_bonds_Å": {"Mo1–N6": 2.16, "C2–N6": 1.48, "N6–C7": 1.48}, "bader_charge_e": -0.31, "bader_charges_e": {"Mo1": 0.22, "C2": 0.29, "N6": -1.12, "C7": 0.29}, "work_function_eV": {"clean": 4.27, "with_it": 3.91}, "d_band_centre_of_the_bonded_atoms_when_clean_eV": -0.17, "largest_move_of_a_slab_atom_Å": 0.14, "wavenumbers_cm-1": "67 94 104 140 143 196 201 214 229 277 382 482 892 1006 1063 1094 1114 1194 1376 1398 1413 1426 1428 1442 2878 2880 2925 2931 2984 2987", "poses_and_their_eV_above_it_on_the_structures_mesh": [["Mo to 7 Mo; N to 1 Mo", 0.0], ["Mo to 7 Mo", 0.41]], "structure_Å": "Mo1 0.00 0.00 0.91; C2 2.21 0.77 2.99; H3 1.58 0.89 3.89; H4 2.19 1.71 2.42; H5 3.25 0.59 3.33; N6 1.72 -0.35 2.16; C7 1.76 -1.58 2.97; H8 2.79 -1.80 3.30; H9 1.39 -2.43 2.39; H10 1.13 -1.47 3.88; Mo(s) 0.02 0.00 -1.56; Mo(s) 0.85 -2.44 -0.69; Mo(s) 1.70 1.95 -0.69; Mo(s) -2.58 0.50 -0.69; Mo(s) 2.55 -0.47 0.14; Mo(s) -1.67 -1.87 0.07; Mo(s) -0.85 2.36 0.07"}, "run_times": ["a search for a fragment's poses with the learned potential PET-MAD (94 atoms): 644 s on 16 vCPUs (AMD EPYC).", "relaxations with a learned potential, and not DFT (94 atoms): 23 s on one shared H100.", "rev-vdW-DF2 relaxation of a slab, 3 runs (84 to 94 atoms): 71 to 1,482 s each on 16 vCPUs (AMD EPYC, Intel Xeon).", "rev-vdW-DF2 single point on a slab, with a search for lower electronic states, 3 runs (84 to 94 atoms): 73 to 595 s each on 16 vCPUs (AMD EPYC, Intel Xeon).", "r²SCAN+rVV10 single point on a slab, with a search for lower electronic states, 2 runs (84 to 94 atoms): 220 to 286 s each on 16 vCPUs (AMD EPYC).", "optB88-vdW single point on a slab, with a search for lower electronic states, 2 runs (84 to 94 atoms): 70 to 89 s each on 16 vCPUs (AMD EPYC).", "RPBE single point on a slab, with a search for lower electronic states, 2 runs (84 to 94 atoms): 74 to 80 s each on 16 vCPUs (AMD EPYC).", "rev-vdW-DF2 force constants of an adsorbate by finite differences in the DFT code, 2 runs (94 atoms): 909 to 1,016 s each on 16 vCPUs (AMD EPYC)."]}